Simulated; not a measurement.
{"formula": "Sr2LuSbO6", "space_group": "C2/m", "property": "effective masses", "method": {"name": "r²SCAN without spin–orbit coupling or phonons, as the bare bands' conductivity masses, averaged over each edge's carriers at 300 K", "program": "The DFT code and BoltzTraP2 26.3.1", "known_error": "In our tests against HSE06 with spin–orbit coupling, r²SCAN's mean masses were 8% off for the electrons of 12 semiconductors and 13% off for the holes of nine, which were mostly too light."}, "notes": ["A carrier's mass is the harmonic mean over directions.", "The distance to the next band is the least at one k-point, among the states within 0.1 eV of the edge.", "r²SCAN puts lutetium's filled 4f level too high, so it may form the valence top here or mix into it, where a real crystal's doesn't.", "Coordinates of k are in the reciprocal axes of the conventional cell.", "The remaining notes are on the crystal's structure and ground state.", "The gap in r²SCAN is typically 20 to 30% too narrow, by our tests.", "With spin–orbit coupling a gap in r²SCAN is usually too narrow, so it needn't be nearer the real one than the gap without."], "structure": {"cell": {"a": 9.984, "b": 5.789, "c": 5.825, "beta": 125.23}, "sites": [["Sr", "4i", 0.2483, 0, 0.7396], ["Lu", "2a", 0, 0, 0], ["Sb", "2d", 0, 0.5, 0.5], ["O", "4i", 0.2629, 0, 0.1866], ["O", "8j", 0.0418, 0.2597, 0.3053]], "relaxed_in": "r²SCAN", "starting_structure": "a calculated one from the Alexandria database"}, "values": {"electron_mass_mₑ": 0.41, "electron_masses_by_direction_mₑ": {"along b": 0.39, "across that direction": 0.42}, "electron_density_of_states_mass_mₑ": 0.4, "effective_density_of_conduction_states_at_300_K_per_cm3": 6.4e+18, "conduction_bottom_at": "Γ", "distance_to_the_next_conduction_band_eV": 1.68, "hole_mass_mₑ": 1.7, "hole_masses_by_direction_mₑ": {"at 15° from a": 1.2, "along b": 1.8, "at 15° from the normal to the ab plane": 3.0}, "hole_density_of_states_mass_mₑ": 2.7, "effective_density_of_valence_states_at_300_K_per_cm3": 1.1e+20, "valence_top_at": "zone-boundary point k = (0, 0, 0.5)", "distance_to_the_next_valence_band_eV": 0.07}, "ground_state": {"method": "r²SCAN", "program": "dft", "energy_above_hull_meV_per_atom": 0, "magnetic_order": "none"}, "run_times": {"this_property": ["r²SCAN single point with band energies (10 atoms, 4×4×4 k-mesh, bands at 100 k-points): 17 s on 4 vCPUs (Intel Xeon).", "r²SCAN single point with band energies, 4 runs (10 atoms, 4×4×4 k-mesh): from 9 s (bands at 297 k-points) to 11 s (bands at 320 k-points) on 16 vCPUs (Intel Xeon), summing to 41 s.", "BoltzTraP2, band interpolation and Boltzmann transport (10 atoms, 6 bands, 614 irreducible k-points): 10 s on 4 vCPUs (AMD EPYC).", "Together these used 13 vCPU-minutes."]}}